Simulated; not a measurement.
{"formula": "MgPt3In2", "space_group": "P2/m", "property": "electric field gradients and quadrupole couplings", "method": {"name": "r²SCAN", "program": "dft", "known_error": "These runs use's own PAW data, which differ from the ground state's."}, "notes": ["The gradients are for atoms at rest. Vzz is the tensor's principal value of largest size. A coupling is the size of eQVzz/h, for the isotope's tabulated quadrupole moment Q (Stone, IAEA, INDC(NDS)-0833, 2021). A site's number counts its element's sites in the structure's order.", "Spin–orbit coupling is left out, which can move the gradients at and beside Pt and In. In our tests it moved some heavy elements' by next to nothing, and Bi's in Bi₂Se₃ by over half."], "caution": "Some of these results are doubtful; see the notes after them.", "values": {"sites": {"Mg": {"Vzz_1e21_V_per_m2": 0.47, "asymmetry": 0.62, "isotope": "25Mg", "quadrupole_coupling_size_MHz": 2.24, "highest_NQR_line_MHz": 0.631}, "Pt1": {"Vzz_1e21_V_per_m2": 11.6, "asymmetry": 0.99}, "Pt2": {"Vzz_1e21_V_per_m2": -10.6, "asymmetry": 0.47, "Vzz_axis": "along b (towards a neighbouring Pt)"}, "In1": {"Vzz_1e21_V_per_m2": -4.4, "asymmetry": 0.87, "isotope": "115In", "quadrupole_coupling_size_MHz": 82.1, "highest_NQR_line_MHz": 12.8}, "In2": {"Vzz_1e21_V_per_m2": -4.21, "asymmetry": 0.04, "isotope": "115In", "quadrupole_coupling_size_MHz": 78.5, "highest_NQR_line_MHz": 13.1}, "In3": {"Vzz_1e21_V_per_m2": -1.44, "asymmetry": 0.91, "isotope": "115In", "quadrupole_coupling_size_MHz": 26.9, "highest_NQR_line_MHz": 4.16}}}, "structure": {"cell": {"a": 4.853, "b": 5.886, "c": 7.574, "beta": 109.47}, "sites": [["Mg", "2m", 0.1236, 0, 0.3378], ["Pt", "2i", 0, 0.249, 0], ["Pt", "4o", 0.3877, 0.2474, 0.6656], ["In", "1d", 0.5, 0, 0], ["In", "1e", 0.5, 0.5, 0], ["In", "2n", 0.1216, 0.5, 0.3358]], "relaxed_in": "r²SCAN", "starting_structure": "a calculated one from the Alexandria database"}, "ground_state": {"method": "r²SCAN", "program": "dft", "energy_above_hull_meV_per_atom": 72, "magnetic_order": "none"}, "notes_on_the_results": {"notes": ["By Löwdin's projections in the DFT code, Pt1's d orbitals hold 9.20 electrons, and dxy + dx²−y² − (dxz + dyz)/2 − dz² is −0.04, with z along the axis of Vzz; Pt2's d orbitals hold 9.21 electrons, and dxy + dx²−y² − (dxz + dyz)/2 − dz² is +0.06, with z along the axis of Vzz. These counts move charge from anions to cations, so they compare only between sites with like neighbours, and to about 0.03 electron. A positive imbalance makes Vzz more positive, but uneven p orbitals, which aren't counted, often outweigh it.", "The gradient at Pt1 and Pt2 is what is left of large parts that cancel.", "At Mg, In1, In2 and In3, a coarser mesh of k-points may change the gradient by up to a quarter, or by 0.04 × 10²¹ V/m² where it is small.", "We haven't compared a gradient at Pt1 and Pt2 with measurement, so the known error doesn't cover it.", "Where the asymmetry is near 1, Vzz's sign and axis say little."]}, "run_times": {"this_property": ["r²SCAN single point with electric field gradients (12 atoms, 924 k-points): 33 s on 16 vCPUs (Intel Xeon).", "r²SCAN single point with electric field gradients on a coarser k-mesh as a check (12 atoms, 480 k-points): 2.0 min on 4 vCPUs (Intel Xeon).", "r²SCAN single point (12 atoms, 420 k-points): 13 s on 16 vCPUs (AMD EPYC).", "Together these used 20 vCPU-minutes."]}}